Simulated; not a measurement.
{"formula": "Hg2SbF5", "space_group": "P1", "property": "band gap", "method": {"name": "HSE06, without phonons or spin–orbit coupling, but for the values that name the coupling", "program": "dft", "known_error": "In our tests on 31 oxides and halides of Zn, Cd, Ga, In, Ge, Sn or Sb, HSE06's gap was nearly always narrower than the measured one, by 0.55 eV on average."}, "notes": ["HSE06's band edges were sought on its k-mesh, at points where the ground state's bands lie at or near their edges, and where its own levels pointed to a narrower gap. So a place that symmetry doesn't fix is usually taken from those bands, and is only rough.", "The change that spin–orbit coupling makes to the gap is from HSE06 made self-consistent with it.", "Coordinates of k are in the reciprocal axes of the conventional cell."], "caution": "The crystal's structure or ground state is in some doubt; see the notes after the results.", "structure": {"cell": {"a": 4.952, "b": 4.986, "c": 5.628, "alpha": 91.25, "beta": 85.29, "gamma": 80.57}, "sites": [["Hg", "1a", 0, 0, 0], ["Hg", "1a", 0.2118, 0.3076, 0.7009], ["Sb", "1a", 0.5542, 0.5471, 0.4132], ["F", "1a", 0.3721, 0.9117, 0.3441], ["F", "1a", 0.473, 0.4236, 0.0993], ["F", "1a", 0.7364, 0.6966, 0.672], ["F", "1a", 0.8673, 0.6567, 0.2213], ["F", "1a", 0.8309, 0.2113, 0.4163]], "relaxed_in": "r²SCAN+rVV10", "starting_structure": "a calculated one from the Alexandria database"}, "values": {"band_gap_eV": 3.11, "gap_type": "indirect", "valence_top_at": "Γ", "conduction_bottom_at": "near k = (0.45, 0.46, −0.43)", "least_direct_gap_eV": 3.15, "least_direct_gap_at": "zone-boundary point k = (0.5, 0.5, 0.5)", "band_gap_with_spin_orbit_eV": 3.14, "least_direct_gap_with_spin_orbit_eV": 3.19}, "ground_state": {"method": "r²SCAN+rVV10", "program": "dft", "energy_above_hull_meV_per_atom": 42, "band_gap_eV": 2.5, "band_gap_with_spin_orbit_eV": 2.52, "magnetic_order": "none"}, "notes_on_the_results": {"notes": ["The remaining notes are on the crystal's structure and ground state.", "The crystal's relaxation moved far from the starting structure."]}, "run_times": {"this_property": ["HSE06 single point with band energies, 2 runs (8 atoms): 12 s (72 k-points, bands at 3 k-points) and 32 s (36 k-points, bands at 2 k-points) on 16 vCPUs.", "HSE06+SOC single point with band energies (8 atoms, 36 k-points, bands at 2 k-points): 2.9 min on 16 vCPUs (Intel Xeon).", "Together these used 58 vCPU-minutes."]}}